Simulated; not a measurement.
{"formula": "Sr6MgIn", "space_group": "I4/mmm", "property": "orbital make-up of the electronic states", "method": {"name": "r²SCAN, with Löwdin's projections of the states", "program": "our DFT code", "known_error": "In our tests on 61 crystals, our DFT code and VASP agreed within 0.05 eV on a centre and 1 point on a share nine times in ten, but another choice of orbitals often changes a share by 10 to 60% of itself, and typically moves a centre by 0.1 eV, or by 0.3 for an early metal's d and 0.7 for a metal's p."}, "notes": ["Our DFT code projects the states on free atoms' orbitals, made orthogonal by Löwdin's method, and our own script averages over energy, so counts and shares are approximate.", "A shell's centre is the mean energy of the middle 80% of its filled states, over all its element's atoms, and its marks are the means around their 10% and 90% points. Its count includes its share of the bonds, so a formally empty shell has one too.", "Energies are from the Fermi level, and states are counted down to −17 eV. A shell may have gaps between its marks, so its centre is a mean and needn't be a level. Weight in a distant band can pull a mark far out, and the centre too.", "Densities of states are of both spins, and are converged to about 5%, except beside narrow peaks and in dips. Those at the Fermi level are averaged over about 0.1 eV, so beside a steep edge they take in its tail.", "The rest of the states lies in shells that aren't named, such as most elements' outer s, or in no orbital, as between the atoms. Most metals' empty p shells aren't projected on, so their neighbours' counts and shares take in part of that weight.", "The empty d shell of Sr is projected on for the shares, and not for the counts.", "The d shell of Sr is wide enough to take in part of the neighbours' states, so its weight at the Fermi level can be too high.", "These states are calculated without spin–orbit coupling, which would split In 5p."], "structure": {"cell": {"a": 5.888, "c": 20.966}, "sites": [["Sr", "4e", 0, 0, 0.2494], ["Sr", "8g", 0, 0.5, 0.0951], ["Mg", "2a", 0, 0, 0], ["In", "2b", 0, 0, 0.5]], "relaxed_in": "r²SCAN", "starting_structure": "a calculated one from the Alexandria database"}, "values": {"filled_shells": {"In 5s": {"electrons_per_atom": 1.7, "centre_eV": -5.06, "lower_mark_eV": -5.6, "upper_mark_eV": -2.5}, "In 5p": {"electrons_per_atom": 3.6, "centre_eV": -1.02, "lower_mark_eV": -2.5, "upper_mark_eV": -0.2}}, "states_at_the_fermi_level_per_eV_per_atom": 0.72, "mean_states_per_eV_per_atom_in_ranges_from_the_fermi_level": {"−1.5 to 0 eV": 0.78, "−0.3 to 0 eV": 0.98, "0 to 0.3 eV": 0.8, "0 to 1.5 eV": 1.13}, "shares_at_the_fermi_level_percent": {"Sr 4d": 64, "In 5p": 13, "In 5s": 1, "the rest": 23}, "states_at_the_fermi_level_per_eV_per_atom_of_its_element": {"Sr 4d": 0.61, "In 5s": 0.031, "In 5p": 0.74}}, "ground_state": {"method": "r²SCAN", "program": "our DFT code", "energy_above_hull_meV_per_atom": 38, "magnetic_order": "none"}, "notes_on_the_results": {"notes": ["Within 1.5 eV of the Fermi level the density of states, per eV and atom and averaged over about 0.1 eV, is highest (1.59) at +1.10 eV. Within 1.5 eV of the Fermi level it is lowest (0.41) at the lower end of that range."]}, "run_times": {"this_property": ["Our DFT code, r²SCAN single point with density of states, 2 runs (8 atoms, 6×6×6 k-mesh, 12×12×12 k-mesh for the density of states): 24 to 25 s each on 16 vCPUs (AMD EPYC).", "Of these, the runs added for the analysis of the shells (methods run: r²SCAN) used 6.4 vCPU-minutes.", "Of these, the runs added for the analysis of the Fermi level (methods run: r²SCAN) used 6.7 vCPU-minutes.", "A calculation may also rest on runs that weren't added for it."]}}